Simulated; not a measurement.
{"formula": "C22H28N2O4", "space_group": "P-1", "property": "electric field gradients and quadrupole couplings", "method": {"name": "r²SCAN+rVV10", "program": "dft", "known_error": "In our tests on 74 crystals, 83 quadrupole couplings of various elements lay typically 10% from the measured ones, and within 25% four times in five, though small ones can be far off."}, "notes": ["The gradients are for atoms at rest. Vzz is the tensor's principal value of largest size. A coupling is the size of eQVzz/h, for the isotope's tabulated quadrupole moment Q (Stone, IAEA, INDC(NDS)-0833, 2021). A site's number counts its element's sites in the structure's order.", "Our tests had no ²H, and no ¹⁴N in a molecule. Where water or a CH₃, NH₃ or NH₄ group turns, a measured coupling is an average, and can be far smaller.", "The remaining notes are on the crystal's structure and ground state.", "In a crystal of molecules, the gap in r²SCAN+rVV10 was typically 35 to 45% narrower than by G₀W₀ in our tests."], "structure": {"cell": {"a": 6.761, "b": 6.849, "c": 10.541, "alpha": 92.81, "beta": 99.28, "gamma": 101.68}, "sites": [["C", "2i", 0.012, 0.1618, 0.3465], ["C", "2i", 0.052, 0.6609, 0.677], ["C", "2i", 0.1042, 0.5003, 0.0399], ["C", "2i", 0.1163, 0.0234, 0.701], ["C", "2i", 0.1532, 0.2936, 0.0363], ["C", "2i", 0.2485, 0.6674, 0.7488], ["C", "2i", 0.2687, 0.5454, 0.4224], ["C", "2i", 0.3084, 0.0308, 0.7719], ["C", "2i", 0.363, 0.7662, 0.4405], ["C", "2i", 0.3775, 0.8539, 0.7964], ["C", "2i", 0.4195, 0.1396, 0.132], ["H", "2i", 0.0395, 0.1876, 0.0766], ["H", "2i", 0.0653, 0.1609, 0.6816], ["H", "2i", 0.1089, 0.5557, 0.1398], ["H", "2i", 0.1616, 0.1657, 0.403], ["H", "2i", 0.1455, 0.2388, 0.9358], ["H", "2i", 0.2242, 0.6025, 0.0027], ["H", "2i", 0.2757, 0.477, 0.5144], ["H", "2i", 0.29, 0.8435, 0.5066], ["H", "2i", 0.3205, -0.0086, 0.1005], ["H", "2i", 0.3453, 0.4663, 0.3585], ["H", "2i", 0.3472, 0.8322, 0.3482], ["H", "2i", 0.4088, 0.1734, 0.8089], ["H", "2i", 0.4524, 0.5373, 0.8243], ["H", "2i", 0.4737, 0.2094, 0.5206], ["O", "2i", 0.0587, 0.5257, 0.3636], ["O", "2i", 0.3079, 0.4954, 0.7692], ["N", "2i", 0.3577, 0.3012, 0.1074]], "relaxed_in": "r²SCAN+rVV10", "starting_structure": "a measured one from the Crystallography Open Database"}, "values": {"sites": {"C1": {"Vzz_1e21_V_per_m2": 2.21, "asymmetry": 0.25}, "C2": {"Vzz_1e21_V_per_m2": -2.91, "asymmetry": 0.52}, "C3": {"Vzz_1e21_V_per_m2": -0.56, "asymmetry": 0.44}, "C4": {"Vzz_1e21_V_per_m2": 2.61, "asymmetry": 0.21}, "C5": {"Vzz_1e21_V_per_m2": 2.58, "asymmetry": 0.22}, "C6": {"Vzz_1e21_V_per_m2": -2.86, "asymmetry": 0.02}, "C7": {"Vzz_1e21_V_per_m2": 4.45, "asymmetry": 0.07}, "C8": {"Vzz_1e21_V_per_m2": 2.55, "asymmetry": 0.32}, "C9": {"Vzz_1e21_V_per_m2": 0.65, "asymmetry": 0.66}, "C10": {"Vzz_1e21_V_per_m2": 1.53, "asymmetry": 0.58}, "C11": {"Vzz_1e21_V_per_m2": 3.48, "asymmetry": 0.15}, "H1": {"Vzz_1e21_V_per_m2": 2.62, "asymmetry": 0.06, "isotope": "2H", "quadrupole_coupling_size_MHz": 0.181, "highest_NQR_line_MHz": 0.139}, "H2": {"Vzz_1e21_V_per_m2": 2.8, "asymmetry": 0.06, "isotope": "2H", "quadrupole_coupling_size_MHz": 0.194, "highest_NQR_line_MHz": 0.148}, "H3": {"Vzz_1e21_V_per_m2": 2.68, "asymmetry": 0.02, "isotope": "2H", "quadrupole_coupling_size_MHz": 0.185, "highest_NQR_line_MHz": 0.14}, "H4": {"Vzz_1e21_V_per_m2": 2.95, "asymmetry": 0.08, "isotope": "2H", "quadrupole_coupling_size_MHz": 0.204, "highest_NQR_line_MHz": 0.157}, "H5": {"Vzz_1e21_V_per_m2": 2.62, "asymmetry": 0.06, "isotope": "2H", "quadrupole_coupling_size_MHz": 0.181, "highest_NQR_line_MHz": 0.139}, "H6": {"Vzz_1e21_V_per_m2": 2.72, "asymmetry": 0.02, "isotope": "2H", "quadrupole_coupling_size_MHz": 0.188, "highest_NQR_line_MHz": 0.142}, "H7": {"Vzz_1e21_V_per_m2": 2.59, "asymmetry": 0.06, "isotope": "2H", "quadrupole_coupling_size_MHz": 0.179, "highest_NQR_line_MHz": 0.137}, "H8": {"Vzz_1e21_V_per_m2": 2.78, "asymmetry": 0.03, "isotope": "2H", "quadrupole_coupling_size_MHz": 0.192, "highest_NQR_line_MHz": 0.146}, "H9": {"Vzz_1e21_V_per_m2": 2.6, "asymmetry": 0.06, "isotope": "2H", "quadrupole_coupling_size_MHz": 0.18, "highest_NQR_line_MHz": 0.138}, "H10": {"Vzz_1e21_V_per_m2": 2.59, "asymmetry": 0.07, "isotope": "2H", "quadrupole_coupling_size_MHz": 0.179, "highest_NQR_line_MHz": 0.138}, "H11": {"Vzz_1e21_V_per_m2": 2.82, "asymmetry": 0.03, "isotope": "2H", "quadrupole_coupling_size_MHz": 0.195, "highest_NQR_line_MHz": 0.148}, "H12": {"Vzz_1e21_V_per_m2": 2.91, "asymmetry": 0.06, "isotope": "2H", "quadrupole_coupling_size_MHz": 0.201, "highest_NQR_line_MHz": 0.154}, "H13": {"Vzz_1e21_V_per_m2": 1.78, "asymmetry": 0.33, "isotope": "2H", "quadrupole_coupling_size_MHz": 0.123, "highest_NQR_line_MHz": 0.102}, "H14": {"Vzz_1e21_V_per_m2": 2.88, "asymmetry": 0.03, "isotope": "2H", "quadrupole_coupling_size_MHz": 0.199, "highest_NQR_line_MHz": 0.151}, "O1": {"Vzz_1e21_V_per_m2": 17.2, "asymmetry": 0.72, "isotope": "17O", "quadrupole_coupling_size_MHz": 10.6, "highest_NQR_line_MHz": 2.95}, "O2": {"Vzz_1e21_V_per_m2": 13.3, "asymmetry": 0.33, "isotope": "17O", "quadrupole_coupling_size_MHz": 8.26, "highest_NQR_line_MHz": 2.43}, "N": {"Vzz_1e21_V_per_m2": -7.24, "asymmetry": 0.07, "Vzz_axis": "at 54° to its shortest bond (to C)", "isotope": "14N", "quadrupole_coupling_size_MHz": 3.58, "highest_NQR_line_MHz": 2.75}}}, "ground_state": {"method": "r²SCAN+rVV10", "program": "dft", "energy_above_hull_meV_per_atom": 173, "magnetic_order": "none"}, "notes_on_the_results": {"notes": ["By Löwdin's projections, N's p orbital along the axis of Vzz holds 1.52 electrons, and the two across it 1.19 each on average. These counts move charge from anions to cations, so they compare only between sites with like neighbours, and to about 0.03 electron. In our tests such counts followed large changes of a gradient, but not always those of about 10%."]}, "run_times": {"this_property": ["r²SCAN+rVV10 single point with electric field gradients (56 atoms, 90 k-points): 14 s on 16 vCPUs (AMD EPYC).", "r²SCAN+rVV10 single point (56 atoms, 90 k-points): 32 s on 16 vCPUs (AMD EPYC).", "Together these used 12 vCPU-minutes."]}}